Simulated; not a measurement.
{"formula": "Y3Ni4Al2", "space_group": "C2/m", "property": "orbital make-up of the electronic states", "method": {"name": "r²SCAN, with Löwdin's projections of the states", "program": "our DFT code", "known_error": "In our tests on 61 crystals, our DFT code and VASP agreed within 0.05 eV on a centre and 1 point on a share nine times in ten, but another choice of orbitals often changes a share by 10 to 60% of itself, and typically moves a centre by 0.1 eV, or by 0.3 for an early metal's d and 0.7 for a metal's p."}, "notes": ["Our DFT code projects the states on free atoms' orbitals, made orthogonal by Löwdin's method, and our own script averages over energy, so counts and shares are approximate.", "A shell's centre is the mean energy of the middle 80% of its filled states, over all its element's atoms, and its marks are the means around their 10% and 90% points. Its count includes its share of the bonds, so a formally empty shell has one too.", "Energies are from the Fermi level, and states are counted down to −12 eV, or −17 for Y 4d and Al 3p. A shell may have gaps between its marks, so its centre is a mean and needn't be a level. Weight in a distant band can pull a mark far out, and the centre too.", "Densities of states are of both spins, and are converged to about 5%, except beside narrow peaks and in dips. Those at the Fermi level are averaged over about 0.1 eV, so beside a steep edge they take in its tail.", "The rest of the states lies in shells that aren't named, such as most elements' outer s, or in no orbital, as between the atoms. Most metals' empty p shells aren't projected on, so their neighbours' counts and shares take in part of that weight.", "The d shell of Y is wide enough to take in part of the neighbours' states, so its weight in the filled states and at the Fermi level can be too high."], "structure": {"cell": {"a": 9.772, "b": 4.085, "c": 8.15, "beta": 97.93}, "sites": [["Y", "2a", 0, 0, 0], ["Y", "4i", 0.3747, 0, 0.6187], ["Ni", "4i", 0.0845, 0, 0.6347], ["Ni", "4i", 0.2663, 0, 0.913], ["Al", "4i", 0.3221, 0, 0.213]], "relaxed_in": "r²SCAN", "starting_structure": "a calculated one from the Open Quantum Materials Database"}, "values": {"filled_shells": {"Y 4d": {"electrons_per_atom": 2.1, "centre_eV": -2.21, "lower_mark_eV": -4.9, "upper_mark_eV": -0.4}, "Ni 3d": {"electrons_per_atom": 8.9, "centre_eV": -1.99, "lower_mark_eV": -3.1, "upper_mark_eV": -1.0}, "Al 3p": {"electrons_per_atom": 2.5, "centre_eV": -2.76, "lower_mark_eV": -4.9, "upper_mark_eV": -0.5}}, "states_at_the_fermi_level_per_eV_per_atom": 0.59, "mean_states_per_eV_per_atom_in_ranges_from_the_fermi_level": {"−1.5 to 0 eV": 0.94, "−0.3 to 0 eV": 0.63, "0 to 0.3 eV": 0.64, "0 to 1.5 eV": 0.73}, "shares_at_the_fermi_level_percent": {"Y 4d": 35, "Ni 3d": 32, "Al 3p": 18, "the rest": 15}, "states_at_the_fermi_level_per_eV_per_atom_of_its_element": {"Y 4d": 0.62, "Ni 3d": 0.42, "Al 3p": 0.49}}, "ground_state": {"method": "r²SCAN", "program": "our DFT code", "energy_above_hull_meV_per_atom": 0, "magnetic_order": "none"}, "notes_on_the_results": {"notes": ["Within 1.5 eV of the Fermi level the density of states, per eV and atom and averaged over about 0.1 eV, is highest (2.11) at −1.25 eV. Within 1.5 eV of the Fermi level it is lowest (0.53) at +0.85 eV."]}, "run_times": {"this_property": ["Our DFT code, r²SCAN single point with density of states (9 atoms, 500 k-points, 2,592-point k-mesh for the density of states): 52 s on 16 vCPUs (AMD EPYC)."]}}